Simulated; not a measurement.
{"formula": "Ta2TeSe3", "space_group": "P-6m2", "property": "relaxed structure and formation energy", "method": {"name": "r²SCAN+rVV10", "program": "dft", "known_error": "On layered crystals in our tests, it missed measured formation enthalpies by 0.08 eV per atom and volumes by 1.9% on average. Its competing phases and elements may have used any of our builds. Put on one zero, their energies agreed within 0.13 meV per atom in nine of ten, but about one magnetic run in fifty ended in another state."}, "notes": ["A learned potential took the relaxation's first steps, and DFT finished it. No distortion of lower symmetry was looked for, except any that an order of spins or orbitals brings, so the crystal may be unstable against one.", "The values with spin–orbit coupling rest on a further run, with no atom moved and the spins started along c. All the others leave it out.", "The hull is built from a list of measured and predicted phases of these elements, in the same method. Most of those were relaxed by a learned potential and then loosely by DFT, which in a few left the potential's cell as it was.", "In our tests the cohesive energies of 22 transition metals missed by 0.4 eV per atom on average, and a compound carries its elements' errors in proportion.", "The states at the Fermi level are averaged over about 0.1 eV.", "A label such as Ta1 counts that element's sites, in the structure's order.", "The formation energy is relative to bcc Ta, trigonal Te and trigonal Se.", "Our list of phases has no other structure of this formula, so none was compared.", "The magnetic orders were compared without spin–orbit coupling, which is strong on Ta, and can change which is lowest.", "r²SCAN+rVV10 can give a metal moments that are too large, or that the real one lacks, and can choose the wrong order."], "caution": "Some of these results are doubtful; see the notes after them.", "structure": {"cell": {"a": 3.504, "c": 26.633}, "sites": [["Ta", "1a", 0, 0, 0], ["Ta", "1b", 0, 0, 0.5], ["Ta", "2h", "1/3", "2/3", 0.2429], ["Te", "2h", "1/3", "2/3", 0.4291], ["Se", "2g", 0, 0, 0.181], ["Se", "2g", 0, 0, 0.3049], ["Se", "2h", "1/3", "2/3", 0.062]], "relaxed_in": "r²SCAN+rVV10", "before_relaxation": {"source": "a calculated one from the Alexandria database", "space_group": "P-6m2", "cell": {"a": 3.512, "c": 28.374}, "sites": [["Ta", "1a", 0, 0, 0], ["Ta", "1b", 0, 0, 0.5], ["Ta", "2h", "1/3", "2/3", 0.246], ["Te", "2h", "1/3", "2/3", 0.4323], ["Se", "2g", 0, 0, 0.1873], ["Se", "2g", 0, 0, 0.3047], ["Se", "2h", "1/3", "2/3", 0.0587]]}}, "values": {"formation_energy_eV_per_atom": -0.785, "energy_above_hull_meV_per_atom": 25, "cohesive_energy_eV_per_atom": 5.33, "band_gap_eV": 0.0, "states_at_fermi_level_per_eV_per_atom": 0.46, "unenhanced_sommerfeld_coefficient_mJ_per_K2_per_mol_of_atoms": 1.1, "density_g_per_cm3": 8.52, "volume_Å3_per_atom": 23.6, "magnetic_order": "ferromagnetic", "kind_of_order_is_decided_in_this_method": false, "net_moment_μB_per_formula_unit": 1.54, "formation_energy_with_spin_orbit_eV_per_atom": -0.785, "band_gap_with_spin_orbit_eV": 0.0, "states_at_fermi_level_with_spin_orbit_per_eV_per_atom": 0.6, "dimensions_of_bonding": 2, "is_polar": false, "nearest_neighbours_Å": {"Ta–Se": 2.61, "Ta–Te": 2.77}, "neighbours": {"Ta1 and Ta3": "6 Se at 2.61 Å and 6 Ta at 3.50 Å [TaSe₆ trigonal prism]", "Ta2": "6 Te at 2.77 Å and 6 Ta at 3.50 Å [TaTe₆ trigonal prism]", "Te": "3 Ta at 2.77 Å", "Se1, Se2 and Se3": "3 Ta at 2.61 Å"}, "lowest_mixture_of_other_formulas": [{"formula": "TaSe2", "space_group": "P6_3/mmc", "share_of_atoms": 0.625, "formation_energy_eV_per_atom": -0.938, "structure_is_from": "the Materials Project"}, {"formula": "Ta3Te4Se2", "space_group": "Cm", "share_of_atoms": 0.375, "formation_energy_eV_per_atom": -0.598, "structure_is_from": "our own calculations"}], "energy_above_that_mixture_meV_per_atom": 25}, "notes_on_the_results": {"notes": ["Through their 6 Se, Ta1 and Ta3 each share edges with 6 Ta. Through its 6 Te, Ta2 shares edges with 6 Ta.", "The strongest bonds, judged by their lengths, form layers, and the shortest contact between those is Se–Se at 3.76 Å.", "The magnetic order is undecided, since the lowest states are too close to rank with confidence."]}, "run_times": {"relaxation_and_ground_state": ["The learned potential PET-MAD, first guess at the structure, which DFT may not use (12 atoms): 12 s on 4 vCPUs (AMD EPYC).", "r²SCAN+rVV10 single point, 2 runs (12 atoms): 22 s (49 k-points, spin-polarised) and 24 s (242 k-points, light settings) on 4 vCPUs (AMD EPYC).", "r²SCAN+rVV10 single point, 11 runs (spin-polarised, light settings): from 14 s (12 atoms, 242 k-points) to 52 s (24 atoms, 144 k-points) on 16 vCPUs (AMD EPYC), summing to 5.0 min.", "r²SCAN+rVV10 relaxation, 4 runs (12 atoms, spin-polarised): from 39 s (242 k-points, 6 steps) to 49 s (392 k-points, 4 steps) on 16 vCPUs (AMD EPYC), summing to 2.9 min.", "r²SCAN+rVV10 single point with band energies (12 atoms, 392 k-points, bands at 104 k-points, spin-polarised): 55 s on 16 vCPUs (AMD EPYC).", "r²SCAN+rVV10 single point with density of states (12 atoms, 128 k-points, 1,024-point k-mesh for the density of states, spin-polarised): 31 s on 16 vCPUs (AMD EPYC).", "r²SCAN+rVV10+SOC single point with density of states (12 atoms, 128 k-points, 1,024-point k-mesh for the density of states): 1.8 min on 16 vCPUs (AMD EPYC).", "Together these used 3.0 vCPU-hours."]}}